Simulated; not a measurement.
{"formula": "ThB4O8", "space_group": "C2/c", "property": "band gap", "method": {"name": "HSE06, without phonons or spin–orbit coupling, but for the values that name the coupling", "program": "dft"}, "notes": ["The change that spin–orbit coupling makes to the gap is from HSE06 made self-consistent with it.", "Coordinates of k are in the reciprocal axes of the conventional cell."], "values": {"band_gap_eV": 6.86, "gap_type": "indirect", "valence_top_at": "zone-boundary point k = (1, 0, 0)", "conduction_bottom_at": "zone-boundary point k = (0.5, 0.5, −0.5)", "least_direct_gap_eV": 6.97, "least_direct_gap_at": "zone-boundary point k = (1, 0, 0)", "band_gap_with_spin_orbit_eV": 6.85, "least_direct_gap_with_spin_orbit_eV": 6.92}, "structure": {"cell": {"a": 16.124, "b": 4.202, "c": 7.317, "beta": 114.66}, "sites": [["Th", "4e", 0, 0.1904, 0.25], ["B", "8f", 0.1413, 0.3104, 0.9924], ["B", "8f", 0.196, 0.1977, 0.7046], ["O", "8f", 0.0523, 0.237, 0.9873], ["O", "8f", 0.133, 0.1973, 0.798], ["O", "8f", 0.1572, 0.3504, 0.5109], ["O", "8f", 0.2161, 0.1444, 0.1676]], "relaxed_in": "r²SCAN", "starting_structure": "a calculated one from the Materials Project"}, "ground_state": {"method": "r²SCAN", "program": "dft", "energy_above_hull_meV_per_atom": 0, "band_gap_eV": 5.16, "band_gap_with_spin_orbit_eV": 5.11, "magnetic_order": "none"}, "notes_on_the_results": {"on_the_method": {"known_error": "In our tests on 19 crystals other than halides to which it gave over 6 eV, HSE06 missed the measured gap, mostly an edge of absorption, by 0.65 eV on average, and was usually too narrow."}}, "run_times": {"this_property": ["HSE06 single point with band energies (26 atoms, 36 k-points, bands at 5 k-points): 33 s on 16 vCPUs (AMD EPYC).", "HSE06 single point (26 atoms, 16 k-points): 13 s on 16 vCPUs (AMD EPYC).", "HSE06+SOC single point (26 atoms, 16 k-points): 77 s on 16 vCPUs (AMD EPYC).", "Together these used 33 vCPU-minutes."]}}